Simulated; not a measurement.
{"formula": "Na3Ca2PaSe6", "space_group": "C2/m", "property": "refractive index and optical absorption", "method": {"name": "r²SCAN+rVV10 by independent particles, moved to HSE06's gap, without excitons, local fields, phonons or spin–orbit coupling", "program": "dft", "known_error": "In our tests on 54 crystals with direct gaps over 1.2 eV, it missed the refractive index measured below the gap by 3% on average, while Abbe numbers were about a quarter too high, and absorption near the edge was often only half the measured."}, "notes": ["If p, d or f levels of Pa form a band edge, spin–orbit coupling mixes them, which can brighten a weak or forbidden transition, though not one that parity forbids. r²SCAN+rVV10 misplaces the f levels of Pa, so the transitions from or to them are unreliable.", "The onsets share the error of HSE06's gap. In our three tests on gaps that end in an empty f level, HSE06 without spin–orbit coupling lay 0 to 1.1 eV above the measured optical gap.", "Coordinates of k are in the reciprocal axes of the conventional cell.", "The remaining notes are on the crystal's structure and ground state.", "Few compounds of Pa have been made, so a missing competing phase is likelier than usual.", "The gap in r²SCAN+rVV10 is typically 20 to 30% too narrow, by our tests.", "With spin–orbit coupling a gap in r²SCAN+rVV10 is usually too narrow, so it needn't be nearer the real one than the gap without."], "caution": "Some of these results are doubtful; see the notes after them.", "structure": {"cell": {"a": 7.218, "b": 12.5, "c": 7.239, "beta": 109.48}, "sites": [["Na", "2a", 0, 0, 0], ["Na", "4g", 0, 0.3301, 0], ["Ca", "4h", 0, 0.1665, 0.5], ["Pa", "2d", 0, 0.5, 0.5], ["Se", "4i", 0.2613, 0, 0.7323], ["Se", "8j", 0.2368, 0.3413, 0.7346]], "relaxed_in": "r²SCAN+rVV10", "starting_structure": "a calculated one from the Alexandria database"}, "values": {"refractive_index_at_long_wavelengths": 2.27, "electronic_permittivity": 5.14, "refractive_index_at_589_nm": 2.41, "refractive_index_at_589_nm_by_polarisation": {"perpendicular to the ab plane": 2.35, "along b": 2.43, "along a": 2.44}, "birefringence_at_long_wavelengths": 0.071, "birefringence_at_589_nm": 0.091, "abbe_number": 11, "onset_of_direct_absorption_at_1_per_μm_eV": 3.05, "onset_above_band_gap_eV": 0.1, "onset_of_direct_absorption_at_10_per_μm_eV": 3.34, "direct_absorption_at_589_nm_per_μm": 0, "efficiency_of_an_ideal_solar_cell_0.5_μm_thick_by_direct_absorption_percent": 3.6}, "ground_state": {"method": "r²SCAN+rVV10", "program": "dft", "energy_above_hull_meV_per_atom": 0, "magnetic_order": "none"}, "notes_on_the_results": {"notes": ["Every transition is moved up by 1.01 eV, which makes the least direct gap 3.02 eV, as in HSE06. The band gap in HSE06 is 2.96 eV, and without phonons nothing is absorbed between the two.", "The transition across r²SCAN+rVV10's least direct gap, at a point near k = (0.32, 0.38, −0.2), is weak: its Kane energy 2|p|²/m is 0.01 eV, as a mean over polarisations. The first transition at that point whose mean Kane energy is 1 eV or more lies 2.62 eV higher.", "The polarisations' onsets lie close together: their spread, from where one reaches 1 per μm to where all do, is 0.05 eV.", "Up to 10 eV, the mean ε₂, smoothed by 0.1 eV, has peaks of 5.4 at 3.8 eV, 7.4 at 5.4 eV and 7.8 at 8.0 eV.", "Sunlight (AM1.5G) offers 2.1 mA/cm² above the band gap of 2.96 eV, of which a film 500 nm thick on a mirror, with no reflection at its front, absorbs 1.5 by direct transitions. With only the radiative loss of a perfect absorber with that gap, a film's efficiency would be 3.6%.", "Spin–orbit coupling, which is left out, narrows the least direct gap by 0.15 eV, and may move the onsets by as much."]}, "run_times": {"this_property": ["HSE06 single point with band energies (12 atoms, 36 k-points, bands at 6 k-points): 2.0 min on 16 vCPUs (Intel Xeon).", "r²SCAN+rVV10 single point with independent-particle optics (12 atoms, 63 k-points, 156 bands, k·p interpolation between the k-points): 2.0 min on 4 vCPUs (Intel Xeon).", "r²SCAN+rVV10 single point with independent-particle optics (12 atoms, 63 k-points, 1 k-point for the optics, 44 empty bands): 46 s on 4 vCPUs (Intel Xeon).", "Together these used 44 vCPU-minutes."]}}